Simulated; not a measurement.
{"series": "Knocking Cl, kicked with any ligands of its own, off aminated monoclinic HfO₂(001), with 3.8 bridging NH₂ and 3.8 bridging OH per nm², along the normal, after a modification (added HCl)", "what_changes": "the coverage, and with it the site", "about": "These values are gathered from the members' own records, and the series may have further members that aren't given here. A pair of members is compared in the methods that have both. The methods disagree on it if two put it in opposite orders, each by more than any stated margin, and it's otherwise too close to tell if one is within that margin. Signs are counted likewise. A percentage is null where the mean size is within the margin. Agreement between methods doesn't show that they're right.", "quantities": [{"quantity": "the least kick that takes it off, in eV", "methods_and_checks": ["Molecular dynamics in r²SCAN in VASP, on few k-points, with each threshold found to within 3%. Where surfaces are compared, each has one site, chosen for its few bonds to the host, and beside a foreign atom if any is. It needn't be the easiest site. A group's atoms all get the same velocity, and the threshold for a recoil of just one of them could be quite different. A sample was searched again in other functionals. Three thresholds in r²SCAN were checked against electron-beam damage. A threshold's largest part is the energy to free an atom, which was checked by 24 elements' cohesive energies, without zero-point or spin–orbit terms. In r²SCAN those are a mean of 0.36 eV (6%) off, and the differences between elements 0.51 eV (25%), of which 94% have the right sign. The three thresholds meet the marks that were set beforehand, and those differences miss theirs, of 20%. Neither check has a surface of this sort, so it's unchecked."], "members": [{"member": "1 in the cell, or 0.9 per nm²: Cl from atom 83, with 1 bond to Hf", "note": "Its own record lists doubts.", "r²SCAN": 6.05}, {"member": "2 in the cell, or 1.9 per nm²: Cl from atom 126, with 2 bonds to Hf", "note": "Its own record lists doubts.", "r²SCAN": 6.97}, {"member": "6 in the cell, or 5.7 per nm²: Cl from atom 94, with 0 bonds to the rest", "note": "The search stopped early, as it reached its limit of trials. The threshold lies between 1.171 and 1.248 eV. Its own record lists doubts."}]}, {"quantity": "the frozen removal energy, in eV", "methods_and_checks": ["In VASP, on few k-points. The energy to take the kicked atoms far away with every atom frozen, theirs and the slab's, as single points on the r²SCAN structure. The slab and the free atoms are each neutral, and each the lowest that a few starting spins led to. The other methods start from r²SCAN's electronic states, and only rVV10 has long-range dispersion. Nothing relaxes, so it's more than a desorption energy. It can't be measured."], "members": [{"member": "1 in the cell, or 0.9 per nm²: Cl from atom 83, with 1 bond to Hf", "note": "Its own record lists doubts.", "r²SCAN": 5.56, "r²SCAN+rVV10": 5.67, "PBEsol": 5.64, "RPBE": 5.07, "HSE06": 5.47}, {"member": "2 in the cell, or 1.9 per nm²: Cl from atom 126, with 2 bonds to Hf", "note": "Its own record lists doubts.", "r²SCAN": 5.52, "r²SCAN+rVV10": 5.68, "PBEsol": 5.66, "RPBE": 4.88, "HSE06": 5.39}, {"member": "6 in the cell, or 5.7 per nm²: Cl from atom 94, with 0 bonds to the rest", "note": "Its own record lists doubts.", "r²SCAN": 5.27, "r²SCAN+rVV10": 5.33, "PBEsol": 5.31, "RPBE": 4.89, "HSE06": 5.28}], "agreement": {"margin": 0.1, "all methods": {"on_each_member's_sign": {"agree": 3, "disagree": 0}, "on_each_pair's_order": {"agree": 1, "disagree": 0, "too_close_to_tell": 2}}, "r²SCAN+rVV10 against r²SCAN": {"on_each_member's_sign": {"agree": 3, "disagree": 0}, "on_each_pair's_order": {"agree": 2, "disagree": 0, "too_close_to_tell": 1}, "mean_difference": 0.11, "mean_absolute_difference_as_percent_of_the_mean_size": 2.0, "mean_absolute_difference_in_changes_between_members_as_percent_of_their_mean_size": 34.5}, "PBEsol against r²SCAN": {"on_each_member's_sign": {"agree": 3, "disagree": 0}, "on_each_pair's_order": {"agree": 2, "disagree": 0, "too_close_to_tell": 1}, "mean_difference": 0.0867, "mean_absolute_difference_as_percent_of_the_mean_size": 1.6, "mean_absolute_difference_in_changes_between_members_as_percent_of_their_mean_size": 34.5}, "RPBE against r²SCAN": {"on_each_member's_sign": {"agree": 3, "disagree": 0}, "on_each_pair's_order": {"agree": 1, "disagree": 0, "too_close_to_tell": 2}, "mean_difference": -0.503, "mean_absolute_difference_as_percent_of_the_mean_size": 9.2, "mean_absolute_difference_in_changes_between_members_as_percent_of_their_mean_size": 89.7}, "HSE06 against r²SCAN": {"on_each_member's_sign": {"agree": 3, "disagree": 0}, "on_each_pair's_order": {"agree": 2, "disagree": 0, "too_close_to_tell": 1}, "mean_difference": -0.07, "mean_absolute_difference_as_percent_of_the_mean_size": 1.4, "mean_absolute_difference_in_changes_between_members_as_percent_of_their_mean_size": 48.3}}}]}